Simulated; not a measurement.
{"formula": "Sc2PdGa", "space_group": "P4/mmm", "property": "electric field gradients and quadrupole couplings", "method": {"name": "r²SCAN", "program": "our DFT code", "known_error": "In our tests on 74 crystals, 83 quadrupole couplings of various elements lay typically 10% from the measured ones, and within 25% four times in five, though small ones can be far off."}, "notes": ["The gradients are for atoms at rest. Vzz is the tensor's principal value of largest size. A coupling is the size of eQVzz/h, for the isotope's tabulated quadrupole moment Q (Stone, IAEA, INDC(NDS)-0833, 2021).", "The gradient at Pd is what is left of large parts that cancel. In our repeats of gradients over 0.3 × 10²¹ V/m² that passed our other checks, our DFT code's and VASP's sizes differed by over a quarter at 3 of 36 sites of Pd and 12 of 55 of Pt."], "caution": "Some of these results are doubtful; see the notes after them.", "structure": {"cell": {"a": 3.339, "c": 6.561}, "sites": [["Sc", "2g", 0, 0, 0.2444], ["Pd", "1c", 0.5, 0.5, 0], ["Ga", "1d", 0.5, 0.5, 0.5]], "relaxed_in": "r²SCAN", "starting_structure": "a calculated one from the Open Quantum Materials Database"}, "values": {"sites": {"Sc": {"Vzz_1e21_V_per_m2": -0.03}, "Pd": {"Vzz_1e21_V_per_m2": -2.16, "asymmetry": 0.0, "isotope": "105Pd", "quadrupole_coupling_size_MHz": 34.4, "highest_NQR_line_MHz": 10.3}, "Ga": {"Vzz_1e21_V_per_m2": -0.79, "asymmetry": 0.0, "Vzz_axis": "along c", "isotope": "69Ga", "quadrupole_coupling_size_MHz": 3.25, "highest_NQR_line_MHz": 1.63}}}, "ground_state": {"method": "r²SCAN", "program": "our DFT code", "energy_above_hull_meV_per_atom": 4, "magnetic_order": "none"}, "notes_on_the_results": {"notes": ["By Löwdin's projections, Ga's p orbital along the axis of Vzz holds 0.98 electrons, and the two across it 0.84 each on average. These counts move charge from anions to cations, so they compare only between sites with like neighbours, and to about 0.03 electron. In our tests an imbalance of under 0.2 electron followed the gradient poorly.", "At Sc and Pd, a coarser mesh of k-points may change the gradient by up to a quarter, or by 0.04 × 10²¹ V/m² where it is small.", "At Sc the asymmetry comes out as 0.00, and 45Sc's coupling and highest NQR line as 0.133 and 0.029 MHz. Only Vzz is given as a value, and it shows only that the gradient is near zero, since in a metal so small a one may be mostly the k-mesh's noise."]}, "run_times": {"this_property": ["Our DFT code, r²SCAN single point with electric field gradients (4 atoms, 13,750 k-points): 15 s on 16 vCPUs (AMD EPYC).", "Our DFT code, r²SCAN single point with electric field gradients (4 atoms, 5,202 k-points): 16 s on 4 vCPUs (AMD EPYC).", "Our DFT code, r²SCAN single point (4 atoms, 2,744 k-points): 17 s on 4 vCPUs (AMD EPYC).", "Together these used 6.2 vCPU-minutes."]}}